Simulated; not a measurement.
{"formula": "Hf3Mo2Zn", "space_group": "Cmmm", "property": "orbital make-up of the electronic states", "method": {"name": "r²SCAN, with Löwdin's projections of the states", "program": "our DFT code", "known_error": "In our tests on 61 crystals, our DFT code and VASP agreed within 0.05 eV on a centre and 1 point on a share nine times in ten, but another choice of orbitals often changes a share by 10 to 60% of itself, and typically moves a centre by 0.1 eV, or by 0.3 for an early metal's d and 0.7 for a metal's p."}, "notes": ["Our DFT code projects the states on free atoms' orbitals, made orthogonal by Löwdin's method, and our own script averages over energy, so counts and shares are approximate.", "A shell's centre is the mean energy of the middle 80% of its filled states, over all its element's atoms, and its marks are the means around their 10% and 90% points. Its count includes its share of the bonds, so a formally empty shell has one too.", "In our tests against measurement (in arXiv:1505.05245 and arXiv:2007.11150), r²SCAN put the d states of Zn and Cd 1.6 to 3.2 eV too high.", "Energies are from the Fermi level, and states are counted down to −17 eV. A shell may have gaps between its marks, so its centre is a mean and needn't be a level. Weight in a distant band can pull a mark far out, and the centre too.", "Densities of states are of both spins, and are converged to about 5%, except beside narrow peaks and in dips. Those at the Fermi level are averaged over about 0.1 eV, so beside a steep edge they take in its tail.", "The rest of the states lies in shells that aren't named, such as most elements' outer s, or in no orbital, as between the atoms. Most metals' empty p shells aren't projected on, so their neighbours' counts and shares take in part of that weight.", "These states are calculated without spin–orbit coupling, which would split Hf 5d."], "structure": {"cell": {"a": 4.667, "b": 13.699, "c": 3.398}, "sites": [["Hf", "2a", 0, 0, 0], ["Hf", "4i", 0, 0.3275, 0], ["Mo", "4j", 0, 0.1625, 0.5], ["Zn", "2c", 0.5, 0, 0.5]], "relaxed_in": "r²SCAN", "starting_structure": "a calculated one from the Alexandria database"}, "values": {"filled_shells": {"Hf 5d": {"electrons_per_atom": 3.1, "centre_eV": -1.76, "lower_mark_eV": -3.9, "upper_mark_eV": -0.4}, "Mo 4d": {"electrons_per_atom": 5.5, "centre_eV": -1.49, "lower_mark_eV": -3.2, "upper_mark_eV": -0.3}, "Zn 3d": {"electrons_per_atom": 9.9, "centre_eV": -7.16, "lower_mark_eV": -7.3, "upper_mark_eV": -7.1}}, "states_at_the_fermi_level_per_eV_per_atom": 0.83, "mean_states_per_eV_per_atom_in_ranges_from_the_fermi_level": {"−1.5 to 0 eV": 1.37, "−0.3 to 0 eV": 1.07, "0 to 0.3 eV": 0.74, "0 to 1.5 eV": 0.51}, "shares_at_the_fermi_level_percent": {"Mo 4d": 41, "Hf 5d": 41, "the rest": 18}, "states_at_the_fermi_level_per_eV_per_atom_of_its_element": {"Hf 5d": 0.67, "Mo 4d": 1.02, "Zn 3d": 0.021}}, "ground_state": {"method": "r²SCAN", "program": "our DFT code", "energy_above_hull_meV_per_atom": 81, "magnetic_order": "none"}, "notes_on_the_results": {"notes": ["Within 1.5 eV of the Fermi level the density of states, per eV and atom and averaged over about 0.1 eV, is highest (1.62) at −1.10 eV. It stays above half of that from −1.58 to +0.03 eV, which reaches beyond those 1.5 eV. Within 1.5 eV of the Fermi level it is lowest (0.21) at +1.30 eV."]}, "run_times": {"this_property": ["Our DFT code, r²SCAN single point with density of states (6 atoms, 704 k-points, 4,275-point k-mesh for the density of states): 35 s on 16 vCPUs (AMD EPYC)."]}}